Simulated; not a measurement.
{"formula": "Fe2ZrSi", "space_group": "Fm-3m", "property": "relaxed structure and formation energy", "method": {"name": "r²SCAN", "program": "dft", "known_error": "On alloys and other crystals with few anions or none in our tests, it missed measured formation enthalpies by 0.05 eV per atom and volumes by 1.5% on average. Its competing phases and elements may have used any of our builds. Put on one zero, their energies agreed within 0.13 meV per atom in nine of ten, but about one magnetic run in fifty ended in another state."}, "notes": ["A learned potential took the relaxation's first steps, and DFT finished it. No distortion of lower symmetry was looked for, except any that an order of spins or orbitals brings, so the crystal may be unstable against one.", "The hull is built from a list of measured and predicted phases of these elements, in the same method. Most of those were relaxed by a learned potential and then loosely by DFT, which in a few left the potential's cell as it was.", "In our tests the cohesive energies of 22 transition metals missed by 0.4 eV per atom on average, and a compound carries its elements' errors in proportion.", "Our list of phases has no other structure of this formula, so none was compared.", "r²SCAN puts the magnetic metals Cr, Fe and Co too low in energy beside many of their compounds, so one that has been made can seem unstable, most of all where that element is among its competing phases. In our tests, the formation energies of CoSb, Co₂P, Zr₂Co, HfCo₂, FeGe, FeSi and Cr₃Si lay about 0.1 to 0.2 eV per atom above measured ones, but those of Pt's alloys with Cr or Fe (CrPt₃, FePt, FePt₃ and Fe₃Pt) lay about as far below.", "In an intermetallic compound, boride, carbide or silicide of a transition metal, the gap in r²SCAN can be too wide as well as too narrow."], "values": {"formation_energy_eV_per_atom": -0.272, "energy_above_hull_meV_per_atom": 257, "cohesive_energy_eV_per_atom": 5.19, "band_gap_eV": 0.78, "gap_is_direct": false, "least_direct_gap_eV": 0.82, "density_g_per_cm3": 7.51, "volume_Å3_per_atom": 12.78, "magnetic_order": "none", "dimensions_of_bonding": 3, "is_polar": false, "nearest_neighbours_Å": {"Fe–Si": 2.55, "Fe–Zr": 2.55}, "neighbours": {"Fe": "4 Si at 2.55 Å, 4 Zr at 2.55 Å and 6 Fe at 2.95 Å", "Zr": "8 Fe at 2.55 Å and 6 Si at 2.95 Å", "Si": "8 Fe at 2.55 Å and 6 Zr at 2.95 Å"}, "lowest_mixture_of_other_formulas": [{"formula": "ZrFeSi", "space_group": "Pnma", "share_of_atoms": 0.75, "formation_energy_eV_per_atom": -0.705, "structure_is_from": "the Materials Project"}, {"formula": "Fe", "share_of_atoms": 0.25}], "energy_above_that_mixture_meV_per_atom": 257}, "structure": {"cell": {"a": 5.891}, "sites": [["Fe", "8c", 0.25, 0.25, 0.25], ["Zr", "4a", 0, 0, 0], ["Si", "4b", 0.5, 0.5, 0.5]], "relaxed_in": "r²SCAN", "before_relaxation": {"source": "a calculated one from the Open Quantum Materials Database", "space_group": "Fm-3m", "cell": {"a": 5.923}, "sites": [["Fe", "8c", 0.25, 0.25, 0.25], ["Zr", "4a", 0, 0, 0], ["Si", "4b", 0.5, 0.5, 0.5]]}}, "notes_on_the_results": {"notes": ["The formation energy is relative to ferromagnetic bcc Fe, ω-Zr (lower in r²SCAN than its usual form) and diamond Si.", "The relaxed crystal is itself among the listed phases, one built by analogy with a form of Fe₂TiSi.", "No moments survive from a start with parallel spins.", "The band gap is indirect, from Γ to X. The least direct gap lies at Γ."]}, "run_times": {"relaxation_and_ground_state": ["The learned potential PET-OMat, first guess at the structure, which DFT may not use (4 atoms): 12 s on 4 vCPUs (AMD EPYC).", "r²SCAN single point, 3 runs (4 atoms): from 4 s (1,024 k-points) to 5 s (6×6×6 k-mesh, spin-polarised) on 4 vCPUs (AMD EPYC), summing to 13 s.", "r²SCAN relaxation (4 atoms, 7×7×7 k-mesh, 5 steps): 5 s on 4 vCPUs (AMD EPYC).", "r²SCAN single point with band energies, 2 runs (4 atoms, 432 k-points): 4 s (bands at 12 k-points) and 5 s (bands at 97 k-points) on 4 vCPUs (AMD EPYC).", "Together these used 2.6 vCPU-minutes."]}}